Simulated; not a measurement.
{"formula": "ZnC4N6", "space_group": "Pnma", "property": "core-level shift in X-ray photoemission", "of": {"line": "C 1s", "reference": "graphite, in space group 194"}, "method": {"name": "r²SCAN without spin–orbit coupling, with a core electron taken out of one atom in a supercell of 88 atoms, and the valence electrons relaxed (ΔSCF). Our own script subtracts the reference crystal's result", "program": "VASP 6.6.1, with our DFT code and pydefect 0.10.1 for a charged supercell's images", "known_error": "In our tests on 31 lines of mostly covalent crystals with a gap and no oxygen or halogen, it missed the measured shifts by 0.3 eV on average, usually too high, and by about 0.9 in diamond, AlN and ZnS, while in ionic oxides most shifts were about 1 eV too high."}, "notes": ["The hole leaves the supercell charged. The screening part includes a correction of +0.67 eV for its periodic images, with the electrons' permittivity of 2.1 to 3.1 that our DFT code gives in r²SCAN.", "Counted from the valence band's top, as the known error's measurements of such crystals are too, a shift tells as much of that top as of the atom's charge. Counted from the Fermi level, as most spectra are, the line would lie higher by up to that top's real distance from the conduction band. The top is r²SCAN's, whose error differs between kinds of state, so a small shift between two crystals with unlike tops may be the functional's.", "The sites of C are numbered as the structure lists them, and a value without a site is the mean over its atoms.", "A positive shift is a higher binding energy than the reference's. The initial-state part is from the level's depth in the ground state, and the screening part is positive where the hole is screened less well than in the reference. Satellites, vibrations and surfaces are left out.", "The level's depth is from the crystal's own cell, and the screening part from two runs of the supercell with the same settings, with the hole and without. There the hole's atom is a species of its own, and the others may have softer PAW files.", "The reference was calculated at its measured structure.", "The remaining notes are on the crystal's structure and ground state.", "The gap in r²SCAN+rVV10 is typically 20 to 30% too narrow, by our tests."], "structure": {"cell": {"a": 7.659, "b": 7.6, "c": 11.332}, "sites": [["Zn", "4c", 0.2163, 0.25, 0.1558], ["C", "4c", 0.0643, 0.25, 0.478], ["C", "4c", 0.3627, 0.25, 0.4724], ["C", "8d", 0.2258, 0.1007, 0.7755], ["N", "4c", 0.0042, 0.25, 0.0649], ["N", "4c", 0.1612, 0.25, 0.8039], ["N", "4c", 0.2155, 0.25, 0.5259], ["N", "4c", 0.4188, 0.25, 0.0525], ["N", "8d", 0.2261, 0.0425, 0.2569]], "relaxed_in": "r²SCAN+rVV10", "starting_structure": "a measured one from the Crystallography Open Database"}, "values": {"binding_energy_from_the_valence_band_top_eV": 285.54, "binding_energy_shift_eV": 1.14, "initial_state_part_eV": -0.55, "screening_part_eV": 1.69, "binding_energy_from_the_valence_band_top_by_site_eV": {"C1": 285.55, "C2": 285.53, "C3": 285.54}, "binding_energy_shift_by_site_eV": {"C1": 1.15, "C2": 1.13, "C3": 1.14}, "initial_state_part_by_site_eV": {"C1": -0.54, "C2": -0.59, "C3": -0.54}, "screening_part_by_site_eV": {"C1": 1.68, "C2": 1.72, "C3": 1.68}, "counted_from": "the valence band's top", "reference_counted_from": "the Fermi level"}, "ground_state": {"method": "r²SCAN+rVV10", "program": "our DFT code", "energy_above_hull_meV_per_atom": 293, "magnetic_order": "none"}, "run_times": {"this_property": ["Our DFT code, r²SCAN DFPT permittivity and Born charges with their ground state (44 atoms, 18 k-points, 32-point k-mesh for the field's response in a reduced basis): 4.0 min on 16 vCPUs (AMD EPYC).", "pydefect, image-charge correction: 2 s on 4 vCPUs (Intel Xeon).", "Its runs, timed or not, include those on its reference."]}}